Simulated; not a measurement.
{"formula": "ZrNi", "space_group": "Pnma", "property": "Bader charges", "method": {"name": "r²SCAN, with Bader's analysis of the density", "program": "our DFT code", "known_error": "In our tests on over 100 crystals, our DFT code's and VASP's mean charges of an element differed by 0.01 e in the median, and by about 0.3 e at most, in perchlorates, where our DFT code's match a calculation with all the electrons."}, "notes": ["A Bader charge is not an oxidation state: in a salt it's usually smaller, and in an alloy it also counts how the atoms share the space.", "Our own script averages the atoms' charges, and gives any maximum of the density on a bond between two like atoms of a non-metal or metalloid to those atoms.", "Electrons between the atoms, as in an electride, count as an atom's unless the density has a maximum there."], "structure": {"cell": {"a": 6.302, "b": 4.152, "c": 5.063}, "sites": [["Zr", "4c", 0.1827, 0.25, 0.1415], ["Ni", "4c", 0.0395, 0.25, 0.6417]], "relaxed_in": "r²SCAN", "starting_structure": "a calculated one from the Alexandria database"}, "values": {"mean_charges_e": {"Zr": 1.43, "Ni": -1.43}, "mean_basin_volumes_Å3": {"Zr": 14.8, "Ni": 18.3}}, "ground_state": {"method": "r²SCAN", "program": "our DFT code", "energy_above_hull_meV_per_atom": 11, "magnetic_order": "none"}, "notes_on_the_results": {"notes": ["The remaining notes are on the crystal's structure and ground state.", "The crystal lies 11 meV per atom above another structure of this formula, a measured one (COD 2310219) in space group Cmcm."]}, "run_times": {"this_property": ["Our DFT code, r²SCAN single point with Bader charges (8 atoms, 648 k-points): 22 s on 4 vCPUs (AMD EPYC)."]}}